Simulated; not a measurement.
{"formula": "BaTm2S4", "space_group": "Pnma", "property": "band gap under pressure", "method": {"name": "r²SCAN+rVV10, from cells of slightly less and more volume with the shape and atoms relaxed, at 0 K", "program": "our DFT code", "known_error": "In our tests of r²SCAN on nine mostly stiff crystals without moments, the gap's dE/d ln V was on average 1.0 eV from the measured one and its dE/dP 7 meV per GPa, though a soft crystal's error per GPa can be many times that; none of those tests used our PAW files with 4f in the core."}, "notes": ["With 4f held in the core, the band edges are those of the other electrons, and the real crystal may have a 4f level between them.", "The remaining notes are on the crystal's structure and ground state.", "Tm is calculated as trivalent, with its 4f electrons held in the core, so their moment and levels are left out. Its PAW file is pslibrary's, regenerated with an added f projector that was set by agreement with VASP.", "Tm's empty 4f level may really lie below the conduction band, and narrow the gap.", "The gap in r²SCAN+rVV10 is usually too narrow, unless a real 4f level lies inside it."], "structure": {"cell": {"a": 12.129, "b": 3.967, "c": 14.312}, "sites": [["Ba", "4c", 0.2415, 0.25, 0.1628], ["Tm", "4c", 0.0655, 0.25, 0.3916], ["Tm", "4c", 0.079, 0.25, 0.899], ["S", "4c", 0.0819, 0.25, 0.5764], ["S", "4c", 0.2933, 0.25, 0.8405], ["S", "4c", 0.3771, 0.25, 0.5232], ["S", "4c", 0.4768, 0.25, 0.283]], "relaxed_in": "r²SCAN+rVV10", "starting_structure": "a calculated one from the Materials Project"}, "values": {"gap_slope_with_pressure_meV_per_GPa": -38.6, "gap_slope_with_log_volume_eV": 2.72, "least_direct_gap_slope_with_log_volume_eV": 2.72, "hydrostatic_bulk_modulus_GPa": 70.5}, "ground_state": {"method": "r²SCAN+rVV10", "program": "our DFT code", "energy_above_hull_meV_per_atom": 0, "band_gap_eV": 2.04, "magnetic_order_without_4f_moments": "none"}, "notes_on_the_results": {"notes": ["With 2% less and more volume (steps of 0.02 in ln V), and the shape and atoms relaxed, the pressure changes by +1.46 and −1.35 GPa, which is a bulk modulus of 70.5 GPa. Each 1% of volume changes a by 0.41%, b by 0.31% and c by 0.29%.", "The r²SCAN+rVV10 gap changes by −56 meV when squeezed and by +53 meV when stretched, so dE/d ln V is 2.72 eV and dE/dP is −38.6 meV per GPa.", "The gap stays direct, so the least direct gap has nearly the same slope."]}, "run_times": {"this_property": ["Our DFT code, r²SCAN+rVV10 relaxation in a fixed cell, 6 runs (28 atoms, 56 k-points): from 43 s (1 step) to 76 s (4 steps) on 16 vCPUs (Intel Xeon), summing to 5.7 min.", "Our DFT code, r²SCAN+rVV10 single point with band energies, 3 runs (28 atoms, 12 k-points): from 13 s (bands at 14 k-points) to 28 s (bands at 27 k-points) on 16 vCPUs (Intel Xeon), summing to 65 s.", "Together these used 1.8 vCPU-hours."]}}